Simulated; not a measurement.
{"formula": "BaGeF6", "space_group": "R-3", "property": "surface energy and band edges", "of": {"face": "(1 4 -5 0)", "termination": "F (out of BaGeF2), with half a plane of F at 0.24 Å, half a plane of F at 1.12 Å, BaGeF (out of BaGeF2) at 1.36 Å and 2 F at 1.60 Å beneath it as cut"}, "method": {"name": "r²SCAN on a slab, with HSE06 for the band edges that are marked so", "program": "dft", "known_error": "In our tests on ten faces, ionisation energies were on average 0.4 eV off in HSE06 and 0.8 in r²SCAN, and up to 1.1 and 1.7 too low (MgO), and seven faces' affinities 0.3 and 0.4 eV off on average, and up to 0.9 and 1.2; the surface energy is untested."}, "notes": ["The band edges are the crystal's own, and leave out the face's states in the gap.", "The cut isn't flat, but goes round some atoms.", "The cut breaks 15.2 Ba–F (2.80 Å) bonds per nm², for the two new faces together.", "The slab is bare and stoichiometric. A learned potential (PET-OMat) chose its cut and starting positions, from which r²SCAN relaxed it, with its middle held. A reconstruction may have been missed.", "The remaining notes are on the crystal's structure and ground state.", "The gap of a halide in r²SCAN is typically 25 to 35% too narrow, by our tests."], "caution": "Some of these results are doubtful; see the notes after them.", "structure": {"cell": {"a": 7.292, "c": 7.108}, "sites": [["Ba", "3a", 0, 0, 0], ["Ge", "3b", 0, 0, 0.5], ["F", "18f", 0.0795, 0.2257, 0.6515]], "relaxed_in": "r²SCAN", "starting_structure": "a calculated one from the Alexandria database", "slab": {"atoms": 96, "thickness_A": 16.5, "surface_cell": {"a": 7.11, "b": 11.39, "gamma": 102.0}}}, "values": {"surface_energy_J_per_m2": 0.36, "ionisation_energy_eV": 9.75, "electron_affinity_eV": 2.55, "ionisation_energy_hse06_eV": 10.93, "electron_affinity_hse06_eV": 2.22, "gap_at_face_eV": 6.74, "filled_surface_states_above_valence_top_eV": 0.46, "tensile_surface_stress_averaged_over_directions_N_per_m": 0.6, "outer_atoms_move_out_from_slab_middle_A": {"F": -0.04}}, "ground_state": {"method": "r²SCAN", "program": "dft", "energy_above_hull_meV_per_atom": 0, "magnetic_order": "none"}, "notes_on_the_results": {"notes": ["The gap is wider than any in our tests, so the band edges may be off by more than in those."]}, "run_times": {"this_property": ["The learned potential PET-OMat, first guess at the structure, which DFT may not use (8 atoms): 12 s on 4 vCPUs (AMD EPYC).", "The learned potential PET-OMat, screening and relaxations of candidate slabs, 3 runs (at most 128 atoms): from 92 s (1 face) to 7.8 min (14 faces) on 16 vCPUs, summing to 11 min.", "r²SCAN relaxation in a fixed cell, 6 runs (cell with vacuum): from 15 s (24 atoms, 12 k-points, 5 steps) to 2.1 min (96 atoms, 6 k-points, 5 steps) on 16 vCPUs, summing to 5.8 min.", "r²SCAN single point, 7 runs (cell with vacuum): from 11 s (40 atoms, 20 k-points) to 83 s (96 atoms, 6 k-points) on 16 vCPUs, summing to 3.8 min.", "r²SCAN single point, 5 runs: from 9 s (24 atoms, 6 k-points, cell with vacuum) to 25 s (40 atoms, 4 k-points, cell with vacuum) on 4 vCPUs (Intel Xeon), summing to 82 s.", "r²SCAN single point with band energies, 3 runs (cell with vacuum): from 33 s (64 atoms, 9 k-points, bands at 20 k-points) to 76 s (40 atoms, 20 k-points, bands at 29 k-points) on 16 vCPUs, summing to 2.8 min.", "r²SCAN single point with band energies, 2 runs (8 atoms, bands at 1 k-point): 4 s (54 k-points) and 4 s (81 k-points) on 4 vCPUs (Intel Xeon).", "HSE06 single point, 4 runs: from 12 s (8 atoms, 54 k-points) to 3.4 min (64 atoms, 4 k-points, cell with vacuum) on 16 vCPUs (Intel Xeon), summing to 5.7 min.", "Together these used 7.9 vCPU-hours.", "These runs were for 3 cuts of its faces together."]}}